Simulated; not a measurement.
{"property": "adsorption energy", "adsorbate": "butanal", "adsorbate_name": "butanal", "adsorbate_formula": "C4H8O", "surface": "amorphous SiO₂ with 4.1 OH per nm²", "series": ["Adsorption of aldehydes and ketones on amorphous SiO₂ with 4.1 OH per nm², changing the groups on the carbonyl", "Adsorption of butanal on hydroxylated amorphous oxides, changing the oxide", "Adsorption of butanal on the metals, nitrides and oxides that meet in selective deposition, changing the surface", "Adsorption of butanal on amorphous SiO₂, changing how the surface is ended"], "definition": "The energy of the slab with one adsorbate, less those of the relaxed clean slab and the free adsorbate, so that a negative one means binding. It has no zero-point, thermal or spin–orbit term.", "method": "Plane-wave PAW DFT, with a dipole correction and Gaussian smearing of 0.01 eV, extrapolated to none. r²SCAN+rVV10 relaxed the slabs at a cutoff of 570 eV with the Γ point. rev-vdW-DF2, RPBE-D3, HSE06-D3 and ωB97M-V are self-consistent single points on those structures, at 510 eV (570 for ωB97M-V). D3 is the dftd3 library's, with zero damping for RPBE and Becke–Johnson damping for HSE06. The free adsorbate is in a box, at Γ, relaxed from a conformer that the learned potential OrbMol chose. The DFT code's cutoffs are the middle of a smooth edge, and its single points have its search for lower electronic states. The slab's runs have no spin, and that with the adsorbate was tested for a magnetic state.", "slab": "The slab was cut from a glass that the learned potential PET-MAD-S 1.6 quenched from the melt, and that r²SCAN+rVV10 relaxed to zero stress. Its lower part is held, and the cut bonds there are capped with H or OH. That potential chose which silanols to condense, and annealed the top, and r²SCAN+rVV10 then chose among several forms. Its cell has 60 O, 29 Si and 12 H, and one adsorbate on one side, which is 0.69 per nm².", "search": "The learned potential PET-MAD with D3 and another learned potential proposed poses from 240 starts and 48 further moves. DFT took a few steps in 13 trials, and went on to relax 4. The search was for the whole molecule, and didn't look for its reactions, whose products may lie much lower. Starts were put in contact, so a barrier may lie between the gas and a structure here.", "known_errors": "Against 14 measured energies of small molecules on hydroxylated silica, r²SCAN+rVV10 failed our check. It missed them by 0.51 eV on average (95% of their mean), mostly binding too strongly, and changes between like cases by 0.30 eV (326%). The other methods' errors in the energies were 83% in rev-vdW-DF2, 78% in RPBE-D3, 101% in HSE06-D3 and 93% in ωB97M-V. All but one of those cases set a powder against the best site of a small patch of glass, which has deep hollows and strained Si. They leave out additions across a Si–O bond, by a rule made after the first results. On quartz, the one crystal, r²SCAN+rVV10's error was 5%. In 76 adsorptions of molecules on silicon and, less often, its oxide and nitride, mostly weak ones, the mean differences from our values corrected to CCSD(T) were 8% (0.05 eV) for r²SCAN+rVV10, 10% for rev-vdW-DF2, 12% for ωB97M-V, 15% for RPBE-D3 and 17% for HSE06-D3. In 70 random cases, two searches that were at least as thorough as this one differed by over 0.05 eV in five (by up to 1.2 eV, or about 50%), and in a sixth only one of them found a minimum with the molecule whole. So a lower structure is missed in a few per cent or more. In 25 cases, 1.3 to 2 times the area moved the energy by 0.02 eV on average (1%), and 0.19 at most. In 27 cases on nine crystalline faces, a slab half as thick again moved it by 0.01 eV on average (1%) and 0.08 at most, but on rutile TiO₂(110) the thickness moved it by up to 0.3 eV (12%). ", "notes": ["This is one patch of 1.5 nm² of one glass, whose sites differ from each other and from other patches'. It has strained small rings, and hollows about 5 Å deep.", "The energies here count from a higher, metastable form."], "adsorption_energy_eV": {"r²SCAN+rVV10": -1.19, "rev-vdW-DF2": -1.14, "RPBE-D3": -1.11, "HSE06-D3": -1.24, "ωB97M-V": -1.2}, "agreement": "The 5 functionals agree on the sign. They span 0.13 eV, or 11% of r²SCAN+rVV10's value.", "lower_product_from_another_start": {"about": "So in r²SCAN+rVV10 the whole adsorbate is at best metastable. The barrier to this wasn't calculated and may be high, and other products may lie lower.", "binding": "Its O is bonded to 1 Si of the surface; 1 of its C is bonded to 1 O of the surface. It has gone into one of the slab's bonds. Within the slab 1 Si–O bond opened.", "energy_from_the_same_zero_eV": {"r²SCAN+rVV10": -1.57, "rev-vdW-DF2": -1.39, "RPBE-D3": -1.21, "HSE06-D3": -1.59, "ωB97M-V": -1.58}}, "log10_of_the_desorption_rate_per_s": {"about": "Only an estimate, which takes the binding energy for the barrier. Its prefactor of 1e16 per second is assumed, and could be off by two or three powers of ten. Each 0.1 eV of error in the energy is about another, and r²SCAN+rVV10 mostly binds too strongly, so the true rate is probably higher, and may lie outside the range. A reaction may come first.", "150 °C": {"r²SCAN+rVV10": 2, "range_over_the_functionals": [1, 3]}, "300 °C": {"r²SCAN+rVV10": 6, "range_over_the_functionals": [5, 6]}}, "in_r²SCAN+rVV10": {"geometry": {"about": "A bond here is a distance within 0.4 Å of the sum of two covalent radii, or 0.3 Å with H.", "binding": "No atom of it is within bonding distance of the surface. It accepts 2 hydrogen bonds.", "hydrogen_bonds_ang": [{"surface O–H···O": 1.8}, {"surface O–H···O": 1.86}], "height_of_its_lowest_C_over_the_outermost_O_ang": -0.96, "its_most_changed_bonds_free_and_adsorbed_ang": {"C–C": [[1.499, 1.479], [1.522, 1.522], [1.518, 1.518]], "C–O": [[1.204, 1.223]]}, "largest_move_in_the_slab_but_for_H_ang": {"O": 0.12}, "shortest_distance_to_its_periodic_images_ang": 7.48}, "parts_of_the_energy_eV": {"straining_the_slab": 0.19, "straining_the_adsorbate": 0.03, "joining_the_two_in_those_shapes": -1.41}, "rVV10's_term_within_the_whole_eV": -0.38, "bader_charges_e": {"net_on_the_adsorbate's_atoms": 0.05, "at_its_closest_bonds_before_and_after": {"surface H (which had bonds to 1 O)": [0.61, 0.64], "adsorbate O (which had bonds to 1 C)": [-1.17, -1.21]}}, "dipole_of_the_free_adsorbate_debye": 2.65, "shift_of_the_vacuum_level_on_adsorption_eV": 0.2, "structure": {"about": "In Å, from the slab's nearest atom, with z along the outward normal.", "cell_ang": [[12.048, 0.0, 0.0], [-0.184, 12.041, 0.0], [0.0, 0.0, 32.0]], "adsorbate": ["C 4.78 3.75 -0.71", "C 3.53 3.04 -0.21", "C 3.53 1.57 -0.57", "C 2.26 0.84 -0.38", "O 1.19 1.35 -0.08", "H 4.78 4.80 -0.43", "H 4.86 3.69 -1.80", "H 5.68 3.30 -0.29", "H 3.44 3.15 0.87", "H 2.64 3.51 -0.64", "H 4.32 1.01 -0.04", "H 3.79 1.41 -1.63", "H 2.29 -0.25 -0.53"], "nearest_atoms_of_the_slab": ["H 0.00 0.00 0.00", "H 0.17 2.91 -0.05", "H 7.88 2.02 0.15", "O 2.31 5.51 -2.26", "O -0.43 -0.86 -0.16", "O 2.05 2.87 -3.29", "O -0.55 3.56 -0.10", "O 2.28 0.22 -3.69", "O 7.50 5.71 -0.54", "Si 1.52 4.43 -3.20", "O 7.57 1.10 0.25", "O 3.29 -2.10 -2.65", "O 8.72 3.40 -0.29", "O 4.47 5.33 -4.35", "O 6.56 -0.95 -0.98", "H 7.43 6.65 -0.78", "O 0.53 6.01 -0.49", "O 0.02 4.42 -2.58", "Si 8.62 4.76 -1.19", "Si 1.63 1.62 -4.26", "Si -0.47 4.86 -1.07", "Si 2.34 -1.42 -3.78", "O -0.99 0.16 -2.52", "O 7.46 1.07 -2.41", "Si 1.51 6.76 -1.55", "O 6.74 6.29 -3.43", "O 8.29 4.35 -2.74", "Si 7.72 0.18 -1.05"]}}, "orbital_levels_from_the_vacuum_eV": {"about": "A thin slab's edges differ from a thick crystal's, and may be those of either face. An empty level within 1.2 eV of the vacuum is left out.", "r²SCAN+rVV10": {"clean_slab_over_the_whole_zone": {"highest_filled": -8.15, "lowest_empty": -1.94}, "free_adsorbate": {"highest_filled": -6.1, "lowest_empty": -1.57}, "with_the_adsorbate_on_the_mesh": {"highest_filled": -7.77, "lowest_empty": -3.01, "shares_of_those_on_the_adsorbate": [0.9, 0.97]}}, "HSE06": {"clean_slab_over_the_whole_zone": {"highest_filled": -9.09, "lowest_empty": -1.75}, "free_adsorbate": {"highest_filled": -7.01}, "with_the_adsorbate_on_the_mesh": {"highest_filled": -8.62, "lowest_empty": -2.45, "shares_of_those_on_the_adsorbate": [0.9, 0.96]}}}, "runs_below": "They are those on the slab with its adsorbate, and any that ran out of memory. The references' had like inputs, and are left out with their warnings. The first steps were stopped after six on purpose, which the DFT code can call a failure.", "run_times": ["relaxations with a learned potential, and not DFT (114 atoms): 42 s on one shared H100.", "search for poses with the learned potential PET-MAD-S 1.6.0 and D3 (114 atoms): 1,381 s on 16 vCPUs (AMD EPYC).", "r²SCAN+rVV10 first steps from several poses in the DFT code, 4 runs (114 atoms): 116 to 496 s each on 8 vCPUs (AMD EPYC, Intel Xeon).", "r²SCAN+rVV10 relaxation, 4 runs (114 atoms): 26 to 91 s each on 8 vCPUs (AMD EPYC).", "r²SCAN+rVV10 single point, 3 runs (114 atoms): 77 to 118 s each on 8 vCPUs (AMD EPYC).", "rev-vdW-DF2 and RPBE single points, 2 runs (114 atoms): 55 to 56 s each on 8 vCPUs (Intel Xeon).", "HSE06 single point (114 atoms): 13 s on one H100.", "ωB97M-V single point, 2 runs (114 atoms): 19 to 20 s each on one H200.", "HSE06 single point (114 atoms): 15 s on one H200."]}